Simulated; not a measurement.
{"formula": "LaIrPtAl2", "space_group": "P4/nmm", "property": "Mössbauer parameters", "of": {"nucleus": "193Ir"}, "method": {"name": "r²SCAN", "program": "dft", "known_error": "These runs use's own PAW data, which differ from the ground state's."}, "notes": ["Spin–orbit coupling is left out, which can move the gradients at and beside Ir and Pt. In our tests it moved some heavy elements' by next to nothing, and Bi's in Bi₂Se₃ by over half."], "structure": {"origin_choice": 2, "cell": {"a": 4.34, "c": 10.171}, "sites": [["La", "2c", 0.25, 0.25, 0.2383], ["Ir", "2a", 0.75, 0.25, 0], ["Pt", "2c", 0.25, 0.25, 0.6318], ["Al", "2b", 0.75, 0.25, 0.5], ["Al", "2c", 0.25, 0.25, 0.8817]], "relaxed_in": "r²SCAN", "starting_structure": "a guess, made by putting other elements into another crystal's structure, and relaxing or resizing it with learned potentials"}, "values": {"sites": {"Ir": {"isomer_shift_mm_per_s": 0.53, "quadrupole_splitting_mm_per_s": 4.28, "Vzz_1e21_V_per_m2": 27.7, "asymmetry": 0, "Vzz_axis": "along c"}}}, "ground_state": {"method": "r²SCAN", "program": "dft", "energy_above_hull_meV_per_atom": 0, "magnetic_order": "none"}, "notes_on_the_results": {"notes": ["The parameters are for atoms at rest. Velocities are for the γ ray of 73 keV. The splitting has the sign of eQVzz, for the ground level's tabulated quadrupole moment Q of +751 mb (Stone, IAEA, INDC(NDS)-0833, 2021).", "By Löwdin's projections in the DFT code, Ir's d orbitals hold 8.16 electrons, and dxy + dx²−y² − (dxz + dyz)/2 − dz² is −0.19, with z along the axis of Vzz. These counts move charge from anions to cations, so they compare only between sites with like neighbours, and to about 0.03 electron. A positive imbalance makes Vzz more positive, but uneven p orbitals, which aren't counted, often outweigh it.", "The isomer shift is against Ir metal, from the density at the nucleus by a straight line that is fitted to the measured shifts of 7 sites. So few sites make the known error itself unsure, and five of them are complex ions, which we calculated in salts of our own choice."]}, "run_times": {"this_property": ["r²SCAN single point with electric field gradients (10 atoms, 2,048 k-points): 68 s on 4 vCPUs (Intel Xeon).", "r²SCAN single point with electric field gradients on a coarser k-mesh as a check (10 atoms, 968 k-points): 49 s on 4 vCPUs (Intel Xeon).", "r²SCAN single point (10 atoms, 486 k-points): 22 s on 4 vCPUs (AMD EPYC).", "Together these used 9.3 vCPU-minutes."]}}